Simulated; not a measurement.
{"step": "CH3C(O)CC(CH3)O* → CH3CCC(CH3)O* + O*", "covered_by": "O*, 6 in the cell, or 5.9 a nm²", "face": "RhAl(110)", "about": "Part of a network of reactions for the thermal atomic layer deposition of RhAl on itself. The slab was cut from the crystal at rev-vdW-DF2's lattice (a = 2.990 Å), and is 6.4 Å thick, with its lowest 50% of atoms held and Al and Rh outermost. In rev-vdW-DF2 it had the lowest surface energy of 8 endings of 5 low-index faces that aren't polar, each in its smallest cell, at chemical potentials midway between those of the film's equilibria with its two neighbouring solids. In rev-vdW-DF2's tests of this slab with Cl, CO and an adatom, a finer k-mesh than the energies' moved an energy of adsorption by up to 0.04 eV (2.3%), a wider cell (where the site was the same) by 0.009 eV (0.5%), and more held layers by 0.06 eV (3.7%), where the percentages are of those energies' mean size.", "method": "Plane-wave PAW DFT in our DFT code. rev-vdW-DF2 made the structures and vibrations, from starts that learned potentials proposed, and r²SCAN+rVV10, optB88-vdW and RPBE are single points on those structures. optB88-vdW is close kin to rev-vdW-DF2, so their agreement shows little. RPBE has no dispersion, so it binds large fragments too weakly, to the slab and to each other. A star marks what is adsorbed. Energies are electronic, with no zero-point energy unless they say so. PET-MAD ran with D3 dispersion. The slab is Al32Rh32, with its lowest 32 atoms held, in a cell of 1.01 nm² by 25 Å, with a dipole correction. Its k-mesh is 2×2 shifted for structures and 3×3 for energies, which are extrapolated from a Gaussian smearing of 0.2 eV. Each energy had a search for lower electronic states. rev-vdW-DF2's also tested for a magnet, and the other methods have spin only where it found one. In a bond or a structure the slab's atoms are marked (s) and the layer's (l), and z is from the slab's highest atom under the layer alone. Atoms count as bonded within 1.22 times the sum of their covalent radii plus 0.1 Å, and hollows of different stacking aren't told apart. Wavenumbers are with the slab held still, so by the reduced mass the stretch of a bond to one of its atoms is too low, by up to about half where that atom is much the lighter. The layer is held still too, so the stretch of a heavy atom's bond to one of its light atoms can be several times too low. The layer's copies are spectators, and whatever the equation names is added to them. Every structure has that same count, which stay whole on the slab but are arranged anew, and its energy is taken against the layer alone, as its own search arranged it, which needn't be the lowest way. What is added can squeeze the spectators into the rest of a small cell, which can cost more than on a wide face at this coverage. Only a metal atom that is added, bare or in a complex, may bond to spectators, and not if one of its ligands is their like. Any other bond to one counts as another species, and so as another step. Whether such a layer would form, or last at a process's temperature, isn't tested here. Each reactant and product is at its lowest found, in a cell of its own with the whole layer.", "the_layer_alone_in_rev-vdW-DF2": {"copies_by_their_bonds": {"O to 2 Al and 1 Rh": 6}}, "search": "The learned potential PET-MAD began 18 scans and 40 guesses with the bonds half made, tried tops in 64 further arrangements of the spectators, and refined the lowest. DFT tried 3 of its lowest paths, and a lower one may exist. Moves between sites, of the spectators too, are taken to be faster than the step.", "known_errors": ["Against 15 barriers of small molecules on Ru, Rh, Ir and NiAl, derived from measurements (three are those of functionals that match molecular beams, one of them RPBE), the mean absolute error was 0.41 eV (46% of the mean size) in rev-vdW-DF2, 0.50 (55%) in r²SCAN+rVV10, 0.35 (39%) in optB88-vdW and 0.16 (18%) in RPBE. On average rev-vdW-DF2 put the 7 from the gas 0.56 eV (77%) too low, the 5 splittings on the surface 0.29 eV (31%) too low and the 3 recombinations 0.28 eV (22%) too high. In rev-vdW-DF2, 29 differences between them of over 0.2 eV (0.87 on average) were 58% off, and 86% had the right sign. So rev-vdW-DF2 missed our pass mark (0.2 eV and 25%, with differences under 50% off and 85% right in sign). RPBE met it. Trends between faces are barely tested. No measured case had a halogen, a precursor or a large ligand, or was on Mo or a silicide.", "That check is of clean faces. Among spectators only two values were checked, water's binding among O on Ru and CO's barrier to burning among O on Rh (with 0.44 of a layer, against the measured 0.5), and the mean absolute error was 0.18 eV (20% of the mean size) in rev-vdW-DF2, 0.33 (37%) in r²SCAN+rVV10, 0.18 (21%) in optB88-vdW and 0.27 (30%) in RPBE. These are too few for a pass.", "A lower arrangement may exist. A fragment that is no step's reactant has seldom had such a start.", "Of 161 random states and tops on covered faces, a search twice as long from another seed found one lower by over 0.1 eV for 29 (18%), by 1.12 eV at most, and only a higher one for 25. It found one for 1 of the 2 that had none.", "In 14 random cases with no spin in the narrower cells, VASP's r²SCAN+rVV10 gave the saddles' heights over their two ends within 0.008 eV of this program's on average (1.0% of their mean size), and 0.04 eV at worst."], "outcome": "The top is a saddle that was converged on DFT's forces, with a negative curvature along its mode. DFT relaxations from its two sides gave the structures before and after it. Those could stop at 0.05 eV/Å, so either may be a shelf and no true minimum.", "top_above_the_reactants_eV": {"covered": {"rev-vdW-DF2": 0.61, "r²SCAN+rVV10": 0.59, "optB88-vdW": 0.65, "RPBE": 1.0, "range": "0.41 eV, 58% of their mean size (0.06 eV without RPBE)"}, "clean": {"rev-vdW-DF2": 0.72, "r²SCAN+rVV10": 0.76, "optB88-vdW": 0.68, "RPBE": 1.01}}, "top_above_the_products_eV": {"covered": {"rev-vdW-DF2": 1.14, "r²SCAN+rVV10": 1.39, "optB88-vdW": 1.11, "RPBE": 1.08, "range": "0.31 eV, 26% of their mean size (0.28 eV without RPBE)"}, "clean": {"rev-vdW-DF2": 0.96, "r²SCAN+rVV10": 1.01, "optB88-vdW": 0.97, "RPBE": 1.09}}, "reaction_energy_eV": {"covered": {"rev-vdW-DF2": -0.53, "r²SCAN+rVV10": -0.8, "optB88-vdW": -0.47, "RPBE": -0.08, "range": "0.72 eV, 153% of their mean size (0.33 eV without RPBE)", "signs": "agree"}, "clean": {"rev-vdW-DF2": -0.23, "r²SCAN+rVV10": -0.25, "optB88-vdW": -0.29, "RPBE": -0.08}}, "rise_of_the_top_from_the_clean_face_eV": {"rev-vdW-DF2": -0.02, "r²SCAN+rVV10": -0.12, "optB88-vdW": -0.09, "RPBE": 0.04, "range": "0.16 eV, of values near zero (0.10 eV without RPBE)", "signs": "differ, but only by RPBE's"}, "rates": {"about": "By transition-state theory, at kT/h over the highest in free energy of the top and the two sides, with no tunnelling, diffusion or count of equivalent paths. Where two fragments meet, a constant is per site, and is to be multiplied by both coverages. The adsorbate's atoms vibrate harmonically on a rigid slab, with imaginary modes and those under 50 cm⁻¹ raised to that, which understates the entropy of what is loosely bound. They leave out the layer's own vibrations and the entropy of its arrangements.", "°C": [200, 300, 400], "forward": {"rev-vdW-DF2_zero_point_change_to_the_top_eV": -0.07, "rev-vdW-DF2_prefactor_over_the_top_at_300_°C_per_s": "1.2e+12", "log10_rate_constant_per_s": {"rev-vdW-DF2": [6.3, 7.3, 8.1], "r²SCAN+rVV10": [6.5, 7.5, 8.2], "optB88-vdW": [5.9, 7.0, 7.8], "RPBE": [2.1, 3.9, 5.2], "range": [4.4, 3.6, 3.0], "range_without_RPBE": [0.6, 0.5, 0.4]}}, "backward": {"rev-vdW-DF2_zero_point_change_to_the_top_eV": 0.01, "rev-vdW-DF2_prefactor_over_the_top_at_300_°C_per_s": "3.2e+12", "log10_rate_constant_per_s": {"rev-vdW-DF2": [0.3, 2.4, 3.9], "r²SCAN+rVV10": [-2.4, 0.2, 2.1], "optB88-vdW": [0.5, 2.6, 4.1], "RPBE": [0.9, 2.9, 4.4], "range": [3.3, 2.7, 2.3], "range_without_RPBE": [2.9, 2.4, 2.0]}}}, "in_rev-vdW-DF2": {"apart": {"CH3C(O)CC(CH3)O*": "O to 1 Al (×2); C to 1 Rh", "CH3CCC(CH3)O*": "C to 2 Al and 1 Rh (×2); C to 1 Rh; O to 1 Al", "O*": "O to 2 Al and 1 Rh"}, "along_the_path": {"before": {"eV_against_the_top_on_the_structures_mesh": -0.63, "parting_C8–O13_Å": 1.31, "bonded": "O to 1 Al (×2); C to 1 Rh"}, "top": {"eV_against_the_top_on_the_structures_mesh": 0.0, "parting_C8–O13_Å": 1.79, "bonded": "O to 1 Al; C to 1 Al and 1 Rh; C to 1 Rh; O to 2 Al and 1 Rh"}, "after": {"eV_against_the_top_on_the_structures_mesh": -0.67, "parting_C8–O13_Å": 2.92, "bonded": "O to 1 Al; C to 1 Al and 1 Rh; C to 1 Rh; O to 2 Al and 1 Rh"}}, "at_the_top": {"bonds_to_the_slab_Å": {"O6–Al(s)": [1.83], "C7–Rh(s)": [2.17], "C7–Al(s)": [2.29], "C8–Rh(s)": [2.09], "O13–Al(s)": [1.86, 1.91], "O13–Rh(s)": [2.24]}, "own_bonds_Å": {"C1–C5": 1.5, "C5–O6": 1.3, "C5–C7": 1.41, "C7–C8": 1.42, "C8–C9": 1.5}, "bader_charge_e": -1.99, "bader_charges_e": {"C1": 0.02, "C5": 0.72, "O6": -1.28, "C7": -0.43, "C8": 0.0, "C9": 0.04, "O13": -1.29}, "work_function_eV": {"the_layer_alone": 5.78, "with_it": 4.7}, "wavenumbers_cm-1": "374i 59 133 143 164 187 220 251 282 295 312 345 415 504 508 561 631 645 807 969 978 994 1001 1038 1254 1337 1346 1352 1376 1408 1419 1433 1444 2939 2949 3005 3020 3020 3057", "to_the_nearest_spectators_Å": ["H12–O(l) 2.62", "O6–O(l) 2.75", "C8–O(l) 2.97"], "structure_Å": "C1 0.00 0.00 3.89; H2 -0.41 1.02 3.91; H3 -0.63 -0.67 4.48; H4 1.00 0.03 4.35; C5 0.10 -0.53 2.49; O6 -0.18 -1.79 2.36; C7 0.45 0.26 1.37; C8 1.08 1.53 1.37; C9 1.82 2.21 2.49; H10 1.16 2.40 3.34; H11 2.64 1.55 2.82; H12 2.25 3.16 2.16; O13 -0.01 2.82 0.78; Al(s) 0.25 -2.52 0.73; Al(s) 2.21 -0.49 0.12; Rh(s) -0.31 -0.32 -0.57; Rh(s) 1.47 1.93 -0.65; Al(s) -1.22 2.04 -0.41; Al(s) 0.49 4.37 -0.21; O(l) 1.77 5.27 0.68; O(l) 2.00 -2.17 0.72; O(l) 3.70 0.27 0.76"}}, "doubts": ["Some of these results are doubtful; see the notes after them."], "notes_on_the_results": {"doubts": ["CH3C(O)CC(CH3)O*, with the layer, moves an atom of the slab by about 1.23 Å, so it doesn't simply lie on the face as that was cut.", "CH3CCC(CH3)O*, with the layer, moves an atom of the slab by about 1.32 Å, so it doesn't simply lie on the face as that was cut.", "The top, with the layer, moves an atom of the slab by about 1.37 Å, so it doesn't simply lie on the face as that was cut."]}, "run_times": ["a search for a fragment's layers with the learned potential PET-MAD (82 atoms): 1,553 s on 16 vCPUs (AMD EPYC).", "anneals by molecular dynamics, and relaxations with a learned potential, and not DFT (70 atoms): 124 s on one shared H100.", "relaxations with a learned potential, and not DFT (70 atoms): 1 s on one shared H100.", "rev-vdW-DF2 relaxation of a slab in our DFT code, 5 runs (70 atoms): 31 to 137 s each on 16 vCPUs (AMD EPYC, Intel Xeon).", "rev-vdW-DF2 single point on a slab in our DFT code, with a search for lower electronic states, 4 runs (70 to 83 atoms): 28 to 370 s each on 16 vCPUs (AMD EPYC, Intel Xeon).", "a search for a fragment's poses with the learned potential PET-MAD (77 atoms): 508 s on 16 vCPUs (Intel Xeon).", "a search for a step's saddles with the learned potential PET-MAD, 2 runs (77 to 83 atoms): 605 to 931 s each on 16 vCPUs (AMD EPYC, Intel Xeon).", "a search for a fragment's poses among spectators with the learned potential PET-MAD (83 atoms): 347 s on 16 vCPUs (AMD EPYC).", "rev-vdW-DF2 search for a saddle and its ends in our DFT code, with the learned potential PET-MAD choosing the steps (83 atoms): 1,215 s on 16 vCPUs (Intel Xeon).", "r²SCAN+rVV10 single point on a slab in our DFT code, with a search for lower electronic states, 2 runs (70 to 83 atoms): 85 to 295 s each on 16 vCPUs (AMD EPYC, Intel Xeon).", "optB88-vdW single point on a slab in our DFT code, with a search for lower electronic states, 2 runs (70 to 83 atoms): 58 to 98 s each on 16 vCPUs (Intel Xeon).", "RPBE single point on a slab in our DFT code, with a search for lower electronic states, 2 runs (70 to 83 atoms): 24 to 33 s each on 16 vCPUs (AMD EPYC).", "rev-vdW-DF2 force constants of an adsorbate by finite differences in our DFT code, 3 runs (83 atoms): 254 to 428 s each on 16 vCPUs (AMD EPYC, Intel Xeon)."]}